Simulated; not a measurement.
{"formula": "ScVFe4", "space_group": "F-43m", "property": "band gap", "method": {"name": "HSE06, without phonons or spin–orbit coupling", "program": "dft", "known_error": "In our tests HSE06 closed several narrow gaps, of up to 0.3 eV, and an optical one of 0.75 eV. A zero can also be false where the real crystal has a lower symmetry."}, "notes": ["The remaining notes are on the crystal's structure and ground state.", "r²SCAN puts the magnetic metals Cr, Fe and Co too low in energy beside many of their compounds, so one that has been made can seem unstable, most of all where that element is among its competing phases.", "r²SCAN can give a metal moments that are too large, or that the real one lacks, and can choose the wrong order."], "values": {"band_gap_eV": 0.0}, "structure": {"cell": {"a": 6.915}, "sites": [["Sc", "4a", 0, 0, 0], ["V", "4c", 0.25, 0.25, 0.25], ["Fe", "16e", 0.6248, 0.6248, 0.6248]], "relaxed_in": "r²SCAN", "starting_structure": "a calculated one from the Alexandria database"}, "ground_state": {"method": "r²SCAN", "program": "dft", "energy_above_hull_meV_per_atom": 51, "band_gap_eV": 0.0, "magnetic_order": "ferrimagnetic"}, "notes_on_the_results": {"notes": ["Neither spin has a gap at the Fermi level in HSE06."]}, "run_times": {"this_property": ["HSE06 single point with band energies (6 atoms, 6×6×6 k-mesh, bands at 4 k-points, spin-polarised): 32 s on 16 vCPUs (AMD EPYC).", "HSE06 single point (6 atoms, 6×6×6 k-mesh, spin-polarised): 29 s on 16 vCPUs (AMD EPYC).", "Together these used 16 vCPU-minutes."]}}